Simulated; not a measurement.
{"formula": "CsLiHg2Cl6", "space_group": "R-3", "property": "Bader charges", "method": {"name": "r²SCAN+rVV10, with Bader's analysis of the density", "program": "our DFT code", "known_error": "In our tests on over 100 crystals, our DFT code's and VASP's mean charges of an element differed by 0.01 e in the median, and by about 0.3 e at most, in perchlorates, where our DFT code's match a calculation with all the electrons."}, "notes": ["A Bader charge is not an oxidation state: in a salt it's usually smaller, and in an alloy it also counts how the atoms share the space.", "Our own script averages the atoms' charges, and gives any maximum of the density on a bond between two like atoms of a non-metal or metalloid to those atoms.", "The values leave out spin–orbit coupling.", "The remaining notes are on the crystal's structure and ground state.", "The gap of a halide in r²SCAN+rVV10 is typically 25 to 35% too narrow, by our tests."], "structure": {"cell": {"a": 6.604, "c": 24.729}, "sites": [["Cs", "3a", 0, 0, 0], ["Li", "3b", 0, 0, 0.5], ["Hg", "6c", 0, 0, 0.1703], ["Cl", "18f", 0.004, 0.3233, 0.5595]], "relaxed_in": "r²SCAN+rVV10", "starting_structure": "a calculated one from the Alexandria database"}, "values": {"mean_charges_e": {"Cs": 0.9, "Li": 0.91, "Hg": 0.95, "Cl": -0.62}, "mean_basin_volumes_Å3": {"Cs": 38.1, "Li": 3.7, "Hg": 19.4, "Cl": 30.7}}, "ground_state": {"method": "r²SCAN+rVV10", "program": "our DFT code", "energy_above_hull_meV_per_atom": 49, "magnetic_order": "none"}, "notes_on_the_results": {"notes": ["The basins leave out 15% of the cell, where the density is under 0.001 electrons per bohr³.", "The remaining notes are on the crystal's structure and ground state.", "The crystal's relaxation began in space group P1 with 10 atoms in the primitive cell, and ended within 0.03 Å of the higher symmetry of space group R-3."]}, "run_times": {"this_property": ["Our DFT code, r²SCAN+rVV10 single point with Bader charges (10 atoms, 140 k-points): 25 s on 16 vCPUs (Intel Xeon)."]}}